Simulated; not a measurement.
{"step": "SiH3CH3* → CH3* + SiH3*", "covered_by": "dmap*, 3 in the cell, or 1.9 a nm²", "abbreviations": {"dmap": "1-dimethylamino-2-propoxide, C5H12NO"}, "face": "NiSi(111)", "about": "Part of a network of reactions for the thermal atomic layer deposition of NiSi on itself. The slab was cut from the crystal at rev-vdW-DF2's lattice (a = 5.156, b = 3.364, c = 5.600 Å), and is 8.2 Å thick, with its lowest 57% of atoms held and Ni and Si outermost. In rev-vdW-DF2 it had the lowest surface energy, by only 1 to 3%, of 39 endings of 9 low-index faces that aren't polar, each in its smallest cell, at chemical potentials midway between those of the film's equilibria with its two neighbouring solids. In rev-vdW-DF2's tests of this slab with Cl, CO and an adatom, a finer k-mesh than the energies' moved an energy of adsorption by up to 0.01 eV (0.8%), a wider cell (where the site was the same) by 0.009 eV (0.7%), and more held layers by 0.03 eV (2.3%), where the percentages are of those energies' mean size.", "method": "Plane-wave PAW DFT in our DFT code. rev-vdW-DF2 made the structures and vibrations, from starts that learned potentials proposed, and r²SCAN+rVV10, optB88-vdW and RPBE are single points on those structures. optB88-vdW is close kin to rev-vdW-DF2, so their agreement shows little. RPBE has no dispersion, so it binds large fragments too weakly, to the slab and to each other. A star marks what is adsorbed. Energies are electronic, with no zero-point energy unless they say so. PET-MAD ran with D3 dispersion. The slab is Ni56Si64, with its lowest 68 atoms held, in a cell of 1.54 nm² by 27.5 Å, with a dipole correction. Its k-mesh is 2×2 shifted for structures and 3×3 shifted for energies, which are extrapolated from a Gaussian smearing of 0.2 eV. Each energy had a search for lower electronic states. rev-vdW-DF2's also tested for a magnet, and the other methods have spin only where it found one. In a bond or a structure the slab's atoms are marked (s) and the layer's (l), and z is from the slab's highest atom under the layer alone. Atoms count as bonded within 1.22 times the sum of their covalent radii plus 0.1 Å, and hollows of different stacking aren't told apart. Wavenumbers are with the slab held still, so by the reduced mass the stretch of a bond to one of its atoms is too low, by up to about half where that atom is much the lighter. The layer is held still too, so the stretch of a heavy atom's bond to one of its light atoms can be several times too low. The layer's copies are spectators, and whatever the equation names is added to them. Every structure has that same count, which stay whole on the slab but are arranged anew, and its energy is taken against the layer alone, as its own search arranged it, which needn't be the lowest way. What is added can squeeze the spectators into the rest of a small cell, which can cost more than on a wide face at this coverage. Only a metal atom that is added, bare or in a complex, may bond to spectators, and not if one of its ligands is their like. Any other bond to one counts as another species, and so as another step. Whether such a layer would form, or last at a process's temperature, isn't tested here. Each reactant and product is at its lowest found, in a cell of its own with the whole layer. But SiH3CH3* was sought by landing the free molecule, so a lower form may lie behind a barrier. A path may pass through such a form, and the values still count from the given one.", "the_layer_alone_in_rev-vdW-DF2": {"copies_by_their_bonds": {"N to 1 Si; O to 1 Si": 3}}, "search": "The learned potential PET-MAD began 18 scans and 40 guesses with the bonds half made, tried tops in 112 further arrangements of the spectators, and refined the lowest. DFT tried 3 of its lowest paths, and a lower one may exist. Moves between sites, of the spectators too, are taken to be faster than the step.", "known_errors": ["Against 15 barriers of small molecules on Ru, Rh, Ir and NiAl, derived from measurements (three are those of functionals that match molecular beams, one of them RPBE), the mean absolute error was 0.41 eV (46% of the mean size) in rev-vdW-DF2, 0.50 (55%) in r²SCAN+rVV10, 0.35 (39%) in optB88-vdW and 0.16 (18%) in RPBE. On average rev-vdW-DF2 put the 7 from the gas 0.56 eV (77%) too low, the 5 splittings on the surface 0.29 eV (31%) too low and the 3 recombinations 0.28 eV (22%) too high. In rev-vdW-DF2, 29 differences between them of over 0.2 eV (0.87 on average) were 58% off, and 86% had the right sign. So rev-vdW-DF2 missed our pass mark (0.2 eV and 25%, with differences under 50% off and 85% right in sign). RPBE met it. Trends between faces are barely tested. No measured case had a halogen, a precursor or a large ligand, or was on Mo or a silicide.", "That check is of clean faces. Among spectators only two values were checked, water's binding among O on Ru and CO's barrier to burning among O on Rh (with 0.44 of a layer, against the measured 0.5), and the mean absolute error was 0.18 eV (20% of the mean size) in rev-vdW-DF2, 0.33 (37%) in r²SCAN+rVV10, 0.18 (21%) in optB88-vdW and 0.27 (30%) in RPBE. These are too few for a pass.", "A lower arrangement may exist. A fragment that is no step's reactant has seldom had such a start.", "Of 161 random states and tops on covered faces, a search twice as long from another seed found one lower by over 0.1 eV for 29 (18%), by 1.12 eV at most, and only a higher one for 25. It found one for 1 of the 2 that had none.", "In 14 random cases with no spin in the narrower cells, VASP's r²SCAN+rVV10 gave the saddles' heights over their two ends within 0.008 eV of this program's on average (1.0% of their mean size), and 0.04 eV at worst."], "outcome": "The top is a saddle that was converged on DFT's forces, with a negative curvature along its mode. DFT relaxations from its two sides gave the structures before and after it. Those could stop at 0.05 eV/Å, so either may be a shelf and no true minimum.", "top_above_the_reactants_eV": {"covered": {"r²SCAN+rVV10": 1.61, "optB88-vdW": 1.93, "RPBE": 2.57}, "clean": {"r²SCAN+rVV10": 1.28, "optB88-vdW": 1.41, "RPBE": 1.51}}, "top_above_the_free_molecule_eV": {"covered": {"r²SCAN+rVV10": 1.34, "optB88-vdW": 1.47, "RPBE": 2.85, "signs": "agree"}, "clean": {"r²SCAN+rVV10": 0.86, "optB88-vdW": 0.99, "RPBE": 1.66}}, "top_above_the_products_eV": {"covered": {"rev-vdW-DF2": 2.94, "r²SCAN+rVV10": 3.04, "optB88-vdW": 3.07, "RPBE": 3.74, "range": "0.80 eV, 25% of their mean size (0.13 eV without RPBE)"}, "clean": {"r²SCAN+rVV10": 2.67, "optB88-vdW": 2.61, "RPBE": 2.65}}, "reaction_energy_eV": {"covered": {"rev-vdW-DF2": -1.18, "r²SCAN+rVV10": -1.43, "optB88-vdW": -1.13, "signs": "agree"}, "clean": {"rev-vdW-DF2": -1.2, "r²SCAN+rVV10": -1.39, "optB88-vdW": -1.2, "RPBE": -1.14}}, "rise_of_the_top_from_the_clean_face_eV": {"r²SCAN+rVV10": 0.48, "optB88-vdW": 0.48, "RPBE": 1.19, "signs": "agree"}, "rates": {"about": "By transition-state theory, at kT/h over the highest in free energy of the top and the two sides, with no tunnelling, diffusion or count of equivalent paths. Where two fragments meet, a constant is per site, and is to be multiplied by both coverages. The adsorbate's atoms vibrate harmonically on a rigid slab, with imaginary modes and those under 50 cm⁻¹ raised to that, which understates the entropy of what is loosely bound. They leave out the layer's own vibrations and the entropy of its arrangements.", "°C": [200, 300, 400], "forward": {"rev-vdW-DF2_zero_point_change_to_the_top_eV": -0.07, "rev-vdW-DF2_prefactor_over_the_top_at_300_°C_per_s": "2.3e+11", "log10_rate_constant_per_s": {"rev-vdW-DF2": [-6.6, -3.5, -1.3], "r²SCAN+rVV10": [-5.1, -2.2, -0.2], "optB88-vdW": [-8.5, -5.0, -2.6], "RPBE": [-15.3, -10.7, -7.4], "range": [10.2, 8.5, 7.2], "range_without_RPBE": [3.4, 2.8, 2.4]}}, "backward": {"rev-vdW-DF2_zero_point_change_to_the_top_eV": -0.06, "rev-vdW-DF2_prefactor_over_the_top_at_300_°C_per_s": "9.0e+12", "log10_rate_constant_per_s": {"rev-vdW-DF2": [-17.8, -12.4, -8.6], "r²SCAN+rVV10": [-18.9, -13.3, -9.3], "optB88-vdW": [-19.1, -13.5, -9.5], "RPBE": [-26.3, -19.4, -14.6], "range": [8.5, 7.0, 6.0], "range_without_RPBE": [1.3, 1.1, 0.9]}}, "from_the_gas": {"about": "Of an ideal gas that is trapped at every collision, and then either leaves or takes this step, on 15 sites a nm². It assumes a free way to where the path begins, which may be a ready hole in the layer, so the real chance may be orders of magnitude lower.", "collisions_per_site_and_s_at_10_Pa": [12000.0, 11000.0, 10000.0], "log10_chance_per_collision_if_the_way_in_is_free": {"rev-vdW-DF2": [-19.1, -16.3, -14.4], "r²SCAN+rVV10": [-17.9, -15.3, -13.5], "optB88-vdW": [-19.2, -16.4, -14.4], "RPBE": [-33.9, -28.6, -24.7], "range": [16.0, 13.3, 11.2], "range_without_RPBE": [1.3, 1.1, 0.9]}}}, "in_rev-vdW-DF2": {"apart": {"SiH3CH3*": "it lies clear of the slab", "CH3*": "C to 1 Si", "SiH3*": "Si to 1 Si"}, "along_the_path": {"before": {"eV_against_the_top_on_the_structures_mesh": -1.71, "parting_C1–Si5_Å": 1.87, "bonded": "it lies clear of the slab"}, "top": {"eV_against_the_top_on_the_structures_mesh": 0.0, "parting_C1–Si5_Å": 2.17, "bonded": "C to 1 Si"}, "after": {"eV_against_the_top_on_the_structures_mesh": -1.95, "parting_C1–Si5_Å": 3.35, "bonded": "C to 1 Si; Si to 1 Si"}}, "at_the_top": {"bonds_to_the_slab_Å": {"C1–Si(s)": [2.1]}, "own_bonds_Å": {"C1–H2": 1.09, "C1–H3": 1.11, "C1–H4": 1.1, "C1–Si5": 2.17, "Si5–H6": 1.51, "Si5–H7": 1.52, "Si5–H8": 1.5}, "bader_charge_e": -0.34, "bader_charges_e": {"C1": -0.82, "H2": 0.06, "H3": 0.11, "H4": 0.09, "Si5": 2.2, "H6": -0.65, "H7": -0.67, "H8": -0.66}, "work_function_eV": {"the_layer_alone": 2.56, "with_it": 2.69}, "wavenumbers_cm-1": "580i 80 104 126 165 234 324 335 468 593 664 839 877 904 977 1011 1181 1318 1975 2009 2098 2751 3010 3155", "to_the_nearest_spectators_Å": ["H2–H(l) 1.98", "Si5–H(l) 2.54", "Si5–H(l) 2.88"], "structure_Å": "C1 0.00 0.00 1.77; H2 -0.79 -0.24 2.48; H3 -0.19 0.85 1.08; H4 0.94 -0.56 1.83; Si5 1.26 1.53 2.66; H6 1.49 3.01 2.48; H7 0.26 1.59 3.80; H8 2.43 0.83 3.29; Si(s) -0.14 -0.89 -0.12; H(l) -2.13 -1.25 3.53; H(l) 3.61 2.28 2.07; H(l) -0.66 3.67 2.47"}}, "notes": ["Some of the clean face's values are from a cell of another width.", "In RPBE the reactant lies above the free molecule at this structure, so barriers and rates from that state mean little there."], "doubts": ["Some of these results are doubtful; see the notes after them."], "notes_on_the_results": {"doubts": ["In rev-vdW-DF2 1 of 4 starts of SiH3CH3* didn't stay as they were. The lowest of those became SiH2CH3* + H*, 0.12 eV below the given state, which may be short-lived."]}, "run_times": ["a search for a fragment's layers with the learned potential PET-MAD (272 atoms): 9,160 s on 16 vCPUs (AMD EPYC).", "anneals by molecular dynamics, and relaxations with a learned potential, and not DFT (177 atoms): 153 s on one shared H100.", "relaxations with a learned potential, and not DFT (177 atoms): 2 s on one shared H100.", "rev-vdW-DF2 relaxation of a slab in our DFT code, 4 runs (177 atoms): 172 to 348 s each on 16 vCPUs (AMD EPYC).", "rev-vdW-DF2 single point on a slab in our DFT code, with a search for lower electronic states, 4 runs (177 to 185 atoms): 72 to 1,631 s each on 16 vCPUs (AMD EPYC, Intel Xeon).", "a search for a fragment's poses with the learned potential PET-MAD (128 atoms): 429 s on 16 vCPUs (Intel Xeon).", "a search for a step's saddles with the learned potential PET-MAD, 2 runs (128 to 185 atoms): 4,521 to 5,422 s each on 16 vCPUs (Intel Xeon).", "a search for a fragment's poses among spectators with the learned potential PET-MAD (185 atoms): 1,773 s on 16 vCPUs (AMD EPYC).", "rev-vdW-DF2 search for a saddle and its ends in our DFT code, with the learned potential PET-MAD choosing the steps (185 atoms): 4,165 s on 16 vCPUs (AMD EPYC).", "r²SCAN+rVV10 single point on a slab in our DFT code, with a search for lower electronic states, 2 runs (177 to 185 atoms): 329 to 1,168 s each on 16 vCPUs (AMD EPYC, Intel Xeon).", "optB88-vdW single point on a slab in our DFT code, with a search for lower electronic states, 2 runs (177 to 185 atoms): 128 to 146 s each on 16 vCPUs (Intel Xeon).", "RPBE single point on a slab in our DFT code, with a search for lower electronic states, 2 runs (177 to 185 atoms): 108 to 255 s each on 16 vCPUs (Intel Xeon).", "rev-vdW-DF2 force constants of an adsorbate by finite differences in our DFT code, 2 runs (185 atoms): 601 to 1,854 s each on 16 vCPUs (AMD EPYC, Intel Xeon)."]}